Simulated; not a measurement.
{"material": "amorphous Sc₂Ti₂O₇ on GaN", "family": "amorphous insulators on GaN and silicon carbide", "design": {"channel": "GaN", "host": "Ti", "guest": "Sc", "share": 0.5, "nitrogen": 0}, "what": "one periodic stack of amorphous Sc₂Ti₂O₇ and GaN(0001), with two interfaces", "formula": "Ga120Sc20Ti20H18N120O79", "method": "Quenched from the melt with the learned potential PET-MAD, and partly relaxed in r²SCAN with the channel's inner planes held. The barriers use this stack's line-up, HSE06 edges for the channel, and dielectric-dependent PBE0 edges for the vibrating glass. The channel is two mirrored halves, whose backs are capped with hydrogen and face each other across a gap.", "check_against_measurements": {"summary": "Barriers for holes were compared with 18 photoemission values from three groups, mostly of simple oxides on GaN. A change of insulator within one group's values was 0.63 eV off, against 1.03 eV for predicting no change, but among the metal oxides alone it was hardly better than predicting no change. Barriers for electrons failed the same check (1.6 eV off, no better than no change), and oxynitrides, the interface's own dipole and the other properties are unchecked.", "properties": {"barrier for holes": {"bar": "missed, with an error in a change of 0.63 eV, where 0.5 was allowed and predicting no change gives 1.03", "least_change_taken_as_resolved": "0.65 eV"}}, "failed": {"barrier for electrons": "an error in a change of 1.63 eV, against a bar of 0.50 and 1.60 for predicting no change"}}, "known_limit": "Against 12 measured cases on GaN and SiC, ten of this method's conduction edges were within about 0.8 eV, as often high as low. MgO's was about 3 eV too low, and that of an oxide of Al and Ti 1.5 eV too high. So a change in the barrier for electrons between insulators was no better than predicting none.", "caveats": ["By our own rule, a cell is partly crystallised if its cations' strongest Bragg peak is over half a perfect crystal's. Glassy ones have 0.15 to 0.4 of it, and some lie between.", "The hybrid's gaps of these glasses can miss those of real films by about 2 eV either way. Silica's is 9.9 eV against a measured 8.9 (Afanas'ev and Stesmans, 2000), and MgO's barriers on GaN are 2.3 eV for holes and 0.1 for electrons, against a measured 1.2 and 2.8 (Supardan and colleagues, 2019)."], "against_photoemission": "This very pair wasn't compared. In the check's TiO₂ on GaN, the insulator's conduction edge over the channel's valence edge is 0.53 eV above one group's measured value, and the barrier for holes is 0.34 eV above one group's measured value. This design may miss by another amount.", "quench_ps": 13.8, "partly_crystallised": false, "strongest_bragg_peak_of_the_cations": 0.252, "barriers_ev": {"electrons": 1.453, "holes": 0.476}, "r2scan_gap_at_one_k_point_ev": 2.319, "largest_force_left_ev_angstrom": 0.053, "structure_from_learned_potential": {"lattice_angstrom": [[9.567, 5.524, 0.0], [-9.567, 5.524, 0.0], [0.0, 0.0, 45.838]], "sites_fractional": [["Ga", 0.997, 0.4947, 0.6121], ["Ga", 0.1606, 0.8305, 0.6124], ["Ga", 0.9974, 0.9965, 0.6115], ["Ga", 0.1616, 0.3303, 0.6104], ["Ga", 0.3315, 0.662, 0.6133], ["Ga", 0.3305, 0.1651, 0.6098], ["Ga", 0.4953, 0.4964, 0.6146], ["Ga", 0.6663, 0.8272, 0.6126], ["Ga", 0.4992, 0.9975, 0.6099], ["Ga", 0.6629, 0.3279, 0.6093], ["Ga", 0.8292, 0.6596, 0.6111], ["Ga", 0.8309, 0.163, 0.6112], ["N", 0.1644, 0.6647, 0.5993], ["N", 0.3291, 0.9953, 0.598], ["N", 0.1615, 0.1634, 0.5968], ["N", 0.3303, 0.4974, 0.5986], ["N", 0.4989, 0.8285, 0.5986], ["N", 0.4982, 0.3332, 0.5979], ["N", 0.663, 0.6598, 0.598], ["N", 0.8311, 0.9962, 0.5978], ["N", 0.6643, 0.162, 0.5968], ["N", 0.8319, 0.4954, 0.5971], ["N", 0.996, 0.8287, 0.5983], ["N", 0.9958, 0.33, 0.5972], ["Ga", 0.1666, 0.6663, 0.556], ["Ga", 0.3325, 0.9992, 0.5552], ["Ga", 0.1655, 0.1663, 0.5549], ["Ga", 0.3337, 0.5, 0.5558], ["Ga", 0.5001, 0.832, 0.5557], ["Ga", 0.4999, 0.3345, 0.5553], ["Ga", 0.6658, 0.6655, 0.5557], ["Ga", 0.833, 0.9993, 0.5555], ["Ga", 0.6669, 0.1661, 0.5546], ["Ga", 0.8338, 0.4998, 0.555], ["Ga", 0.9996, 0.8328, 0.5554], ["Ga", 0.9994, 0.333, 0.555], ["N", 0.0, 0.5, 0.5415], ["N", 0.1667, 0.8333, 0.5415], ["N", 0.0, 0.0, 0.5415], ["N", 0.1667, 0.3333, 0.5415], ["N", 0.3333, 0.6667, 0.5415], ["N", 0.3333, 0.1667, 0.5415], ["N", 0.5, 0.5, 0.5415], ["N", 0.6667, 0.8333, 0.5415], ["N", 0.5, 0.0, 0.5415], ["N", 0.6667, 0.3333, 0.5415], ["N", 0.8333, 0.6667, 0.5415], ["N", 0.8333, 0.1667, 0.5415], ["Ga", 0.0, 0.5, 0.4988], ["Ga", 0.1667, 0.8333, 0.4988], ["Ga", 0.0, 0.0, 0.4988], ["Ga", 0.1667, 0.3333, 0.4988], ["Ga", 0.3333, 0.6667, 0.4988], ["Ga", 0.3333, 0.1667, 0.4988], ["Ga", 0.5, 0.5, 0.4988], ["Ga", 0.6667, 0.8333, 0.4988], ["Ga", 0.5, 0.0, 0.4988], ["Ga", 0.6667, 0.3333, 0.4988], ["Ga", 0.8333, 0.6667, 0.4988], ["Ga", 0.8333, 0.1667, 0.4988], ["N", 0.1667, 0.6667, 0.4848], ["N", 0.3333, 1.0, 0.4848], ["N", 0.1667, 0.1667, 0.4848], ["N", 0.3333, 0.5, 0.4848], ["N", 0.5, 0.8333, 0.4848], ["N", 0.5, 0.3333, 0.4848], ["N", 0.6667, 0.6667, 0.4848], ["N", 0.8333, 1.0, 0.4848], ["N", 0.6667, 0.1667, 0.4848], ["N", 0.8333, 0.5, 0.4848], ["N", 0.0, 0.8333, 0.4848], ["N", 1.0, 0.3333, 0.4848], ["Ga", 0.1667, 0.6667, 0.4421], ["Ga", 0.3333, 1.0, 0.4421], ["Ga", 0.1667, 0.1667, 0.4421], ["Ga", 0.3333, 0.5, 0.4421], ["Ga", 0.5, 0.8333, 0.4421], ["Ga", 0.5, 0.3333, 0.4421], ["Ga", 0.6667, 0.6667, 0.4421], ["Ga", 0.8333, 1.0, 0.4421], ["Ga", 0.6667, 0.1667, 0.4421], ["Ga", 0.8333, 0.5, 0.4421], ["Ga", 0.0, 0.8333, 0.4421], ["Ga", 1.0, 0.3333, 0.4421], ["N", 0.0, 0.5, 0.4282], ["N", 0.1667, 0.8333, 0.4282], ["N", 0.0, 0.0, 0.4282], ["N", 0.1667, 0.3333, 0.4282], ["N", 0.3333, 0.6667, 0.4282], ["N", 0.3333, 0.1667, 0.4282], ["N", 0.5, 0.5, 0.4282], ["N", 0.6667, 0.8333, 0.4282], ["N", 0.5, 0.0, 0.4282], ["N", 0.6667, 0.3333, 0.4282], ["N", 0.8333, 0.6667, 0.4282], ["N", 0.8333, 0.1667, 0.4282], ["Ga", 0.0, 0.5, 0.3855], ["Ga", 0.1667, 0.8333, 0.3855], ["Ga", 0.0, 0.0, 0.3855], ["Ga", 0.1667, 0.3333, 0.3855], ["Ga", 0.3333, 0.6667, 0.3855], ["Ga", 0.3333, 0.1667, 0.3855], ["Ga", 0.5, 0.5, 0.3855], ["Ga", 0.6667, 0.8333, 0.3855], ["Ga", 0.5, 0.0, 0.3855], ["Ga", 0.6667, 0.3333, 0.3855], ["Ga", 0.8333, 0.6667, 0.3855], ["Ga", 0.8333, 0.1667, 0.3855], ["N", 0.1667, 0.6667, 0.3715], ["N", 0.3333, 1.0, 0.3715], ["N", 0.1667, 0.1667, 0.3715], ["N", 0.3333, 0.5, 0.3715], ["N", 0.5, 0.8333, 0.3715], ["N", 0.5, 0.3333, 0.3715], ["N", 0.6667, 0.6667, 0.3715], ["N", 0.8333, 1.0, 0.3715], ["N", 0.6667, 0.1667, 0.3715], ["N", 0.8333, 0.5, 0.3715], ["N", 0.0, 0.8333, 0.3715], ["N", 1.0, 0.3333, 0.3715], ["H", 0.3333, 1.0, 0.3492], ["H", 0.1667, 0.1667, 0.3492], ["H", 0.3333, 0.5, 0.3492], ["H", 0.5, 0.8333, 0.3492], ["H", 0.6667, 0.6667, 0.3492], ["H", 0.6667, 0.1667, 0.3492], ["H", 0.8333, 0.5, 0.3492], ["H", 0.0, 0.8333, 0.3492], ["H", 1.0, 0.3333, 0.3492], ["Ga", 0.9989, 0.5026, 0.0001], ["Ga", 0.1706, 0.8374, 0.0076], ["Ga", 0.0035, 0.009, 0.9975], ["Ga", 0.1668, 0.3359, 0.0009], ["Ga", 0.3371, 0.6669, 0.9981], ["Ga", 0.3351, 0.1742, 0.9979], ["Ga", 0.5071, 0.5036, 0.0003], ["Ga", 0.6709, 0.8384, 0.9975], ["Ga", 0.5057, 0.0019, 0.9991], ["Ga", 0.6691, 0.3347, 0.0007], ["Ga", 0.8391, 0.6738, 0.0009], ["Ga", 0.8376, 0.173, 0.0014], ["N", 0.1705, 0.6691, 0.0139], ["N", 0.3389, 0.0057, 0.0125], ["N", 0.1693, 0.1706, 0.014], ["N", 0.3385, 0.5026, 0.0132], ["N", 0.5013, 0.8331, 0.0124], ["N", 0.5032, 0.3362, 0.0143], ["N", 0.6716, 0.6733, 0.0139], ["N", 0.8341, 0.0024, 0.0134], ["N", 0.6675, 0.1675, 0.0148], ["N", 0.835, 0.5048, 0.0139], ["N", 0.0056, 0.8425, 0.0141], ["N", 0.0016, 0.3401, 0.0154], ["Ga", 0.1674, 0.665, 0.0573], ["Ga", 0.3367, 0.0035, 0.0568], ["Ga", 0.1669, 0.1669, 0.0562], ["Ga", 0.3342, 0.5002, 0.0562], ["Ga", 0.5006, 0.833, 0.0557], ["Ga", 0.5004, 0.3338, 0.0565], ["Ga", 0.6668, 0.6678, 0.0564], ["Ga", 0.8331, 0.9997, 0.056], ["Ga", 0.6671, 0.1668, 0.0569], ["Ga", 0.8333, 0.5002, 0.0567], ["Ga", 0.999, 0.835, 0.0573], ["Ga", 0.0001, 0.3338, 0.0572], ["N", 0.0, 0.5, 0.0706], ["N", 0.1667, 0.8333, 0.0706], ["N", 0.0, 0.0, 0.0706], ["N", 0.1667, 0.3333, 0.0706], ["N", 0.3333, 0.6667, 0.0706], ["N", 0.3333, 0.1667, 0.0706], ["N", 0.5, 0.5, 0.0706], ["N", 0.6667, 0.8333, 0.0706], ["N", 0.5, 0.0, 0.0706], ["N", 0.6667, 0.3333, 0.0706], ["N", 0.8333, 0.6667, 0.0706], ["N", 0.8333, 0.1667, 0.0706], ["Ga", 0.0, 0.5, 0.1133], ["Ga", 0.1667, 0.8333, 0.1133], ["Ga", 0.0, 0.0, 0.1133], ["Ga", 0.1667, 0.3333, 0.1133], ["Ga", 0.3333, 0.6667, 0.1133], ["Ga", 0.3333, 0.1667, 0.1133], ["Ga", 0.5, 0.5, 0.1133], ["Ga", 0.6667, 0.8333, 0.1133], ["Ga", 0.5, 0.0, 0.1133], ["Ga", 0.6667, 0.3333, 0.1133], ["Ga", 0.8333, 0.6667, 0.1133], ["Ga", 0.8333, 0.1667, 0.1133], ["N", 0.1667, 0.6667, 0.1273], ["N", 0.3333, 1.0, 0.1273], ["N", 0.1667, 0.1667, 0.1273], ["N", 0.3333, 0.5, 0.1273], ["N", 0.5, 0.8333, 0.1273], ["N", 0.5, 0.3333, 0.1273], ["N", 0.6667, 0.6667, 0.1273], ["N", 0.8333, 1.0, 0.1273], ["N", 0.6667, 0.1667, 0.1273], ["N", 0.8333, 0.5, 0.1273], ["N", 0.0, 0.8333, 0.1273], ["N", 1.0, 0.3333, 0.1273], ["Ga", 0.1667, 0.6667, 0.17], ["Ga", 0.3333, 1.0, 0.17], ["Ga", 0.1667, 0.1667, 0.17], ["Ga", 0.3333, 0.5, 0.17], ["Ga", 0.5, 0.8333, 0.17], ["Ga", 0.5, 0.3333, 0.17], ["Ga", 0.6667, 0.6667, 0.17], ["Ga", 0.8333, 1.0, 0.17], ["Ga", 0.6667, 0.1667, 0.17], ["Ga", 0.8333, 0.5, 0.17], ["Ga", 0.0, 0.8333, 0.17], ["Ga", 1.0, 0.3333, 0.17], ["N", 0.0, 0.5, 0.1839], ["N", 0.1667, 0.8333, 0.1839], ["N", 0.0, 0.0, 0.1839], ["N", 0.1667, 0.3333, 0.1839], ["N", 0.3333, 0.6667, 0.1839], ["N", 0.3333, 0.1667, 0.1839], ["N", 0.5, 0.5, 0.1839], ["N", 0.6667, 0.8333, 0.1839], ["N", 0.5, 0.0, 0.1839], ["N", 0.6667, 0.3333, 0.1839], ["N", 0.8333, 0.6667, 0.1839], ["N", 0.8333, 0.1667, 0.1839], ["Ga", 0.0, 0.5, 0.2266], ["Ga", 0.1667, 0.8333, 0.2266], ["Ga", 0.0, 0.0, 0.2266], ["Ga", 0.1667, 0.3333, 0.2266], ["Ga", 0.3333, 0.6667, 0.2266], ["Ga", 0.3333, 0.1667, 0.2266], ["Ga", 0.5, 0.5, 0.2266], ["Ga", 0.6667, 0.8333, 0.2266], ["Ga", 0.5, 0.0, 0.2266], ["Ga", 0.6667, 0.3333, 0.2266], ["Ga", 0.8333, 0.6667, 0.2266], ["Ga", 0.8333, 0.1667, 0.2266], ["N", 0.1667, 0.6667, 0.2406], ["N", 0.3333, 1.0, 0.2406], ["N", 0.1667, 0.1667, 0.2406], ["N", 0.3333, 0.5, 0.2406], ["N", 0.5, 0.8333, 0.2406], ["N", 0.5, 0.3333, 0.2406], ["N", 0.6667, 0.6667, 0.2406], ["N", 0.8333, 1.0, 0.2406], ["N", 0.6667, 0.1667, 0.2406], ["N", 0.8333, 0.5, 0.2406], ["N", 0.0, 0.8333, 0.2406], ["N", 1.0, 0.3333, 0.2406], ["H", 0.3333, 1.0, 0.2629], ["H", 0.1667, 0.1667, 0.2629], ["H", 0.3333, 0.5, 0.2629], ["H", 0.5, 0.8333, 0.2629], ["H", 0.6667, 0.6667, 0.2629], ["H", 0.6667, 0.1667, 0.2629], ["H", 0.8333, 0.5, 0.2629], ["H", 0.0, 0.8333, 0.2629], ["H", 1.0, 0.3333, 0.2629], ["O", 0.1179, 0.5995, 0.9084], ["Ti", 0.0585, 0.6896, 0.7524], ["Ti", 0.523, 0.101, 0.7847], ["Ti", 0.3632, 0.5399, 0.8203], ["Ti", 0.507, 0.6495, 0.7481], ["O", 0.9964, 0.1671, 0.6955], ["O", 0.2339, 0.542, 0.7927], ["O", 0.4894, 0.5055, 0.845], ["O", 0.773, 0.5948, 0.9129], ["O", 0.079, 0.5941, 0.8544], ["O", 0.8204, 0.1499, 0.6515], ["Sc", 0.5238, 0.9727, 0.7306], ["O", 0.3494, 0.199, 0.9591], ["O", 0.1948, 0.8875, 0.8437], ["Ti", 0.0799, 0.1746, 0.8036], ["Sc", 0.7031, 0.3319, 0.7306], ["Sc", 0.1971, 0.7735, 0.8787], ["O", 0.9793, 0.9893, 0.7467], ["O", 0.6713, 0.0086, 0.697], ["Ti", 0.0342, 0.9591, 0.8803], ["O", 0.6268, 0.4095, 0.7651], ["O", 0.1756, 0.1215, 0.8636], ["O", 0.1403, 0.3218, 0.6509], ["O", 0.004, 0.0393, 0.959], ["O", 0.4295, 0.2045, 0.8582], ["Sc", 0.6647, 0.6465, 0.6771], ["O", 0.4244, 0.7201, 0.8252], ["O", 0.553, 0.515, 0.96], ["O", 0.6697, 0.8185, 0.9566], ["O", 0.8564, 0.8292, 0.6958], ["O", 0.1184, 0.3693, 0.9103], ["Ti", 0.4304, 0.3434, 0.7822], ["O", 0.4935, 0.9982, 0.6509], ["Sc", 0.3365, 0.5079, 0.6904], ["O", 0.671, 0.9033, 0.8688], ["O", 0.975, 0.4678, 0.6523], ["O", 0.1416, 0.7659, 0.7886], ["O", 0.3918, 0.9794, 0.7604], ["O", 0.5578, 0.1648, 0.7045], ["O", 0.2768, 0.2956, 0.8133], ["Sc", 0.9824, 0.1683, 0.9358], ["O", 0.5718, 0.2041, 0.9125], ["Ti", 0.1809, 0.1828, 0.6701], ["Sc", 0.3281, 0.7698, 0.7866], ["Sc", 0.508, 0.3256, 0.9376], ["O", 0.9072, 0.7173, 0.7707], ["O", 0.9282, 0.8541, 0.8522], ["O", 0.8403, 0.1962, 0.9613], ["O", 0.9153, 0.4964, 0.7538], ["Ti", 0.5901, 0.2339, 0.8731], ["O", 0.9247, 0.3255, 0.8678], ["O", 0.4788, 0.9605, 0.8096], ["Ti", 0.1535, 0.507, 0.942], ["Ti", 0.1001, 0.4571, 0.8771], ["O", 0.4924, 0.5174, 0.6541], ["O", 0.4714, 0.4, 0.8991], ["O", 0.5295, 0.6466, 0.7055], ["Sc", 0.8258, 0.9878, 0.6769], ["O", 0.074, 0.8298, 0.9029], ["O", 0.2762, 0.3049, 0.6983], ["O", 0.6126, 0.6964, 0.9066], ["O", 0.4069, 0.8418, 0.8864], ["Sc", 0.9588, 0.6548, 0.9291], ["Ti", 0.333, 0.8377, 0.6672], ["Sc", 0.1489, 0.4638, 0.7538], ["Ti", 0.8787, 0.8125, 0.7396], ["O", 0.7092, 0.4201, 0.8661], ["O", 0.009, 0.9962, 0.6523], ["O", 0.3277, 0.677, 0.6541], ["O", 0.234, 0.4492, 0.8541], ["O", 0.6678, 0.3164, 0.9607], ["O", 0.1628, 0.8356, 0.6548], ["O", 0.3126, 0.6423, 0.9578], ["Ti", 0.6717, 0.1576, 0.9418], ["O", 0.7339, 0.0807, 0.9126], ["O", 0.3114, 0.1802, 0.6485], ["O", 0.0267, 0.7684, 0.7176], ["O", 0.1198, 0.4502, 0.7025], ["O", 0.2019, 0.6656, 0.7456], ["O", 0.7944, 0.3621, 0.8042], ["Sc", 0.5888, 0.8666, 0.9104], ["O", 0.1536, 0.0338, 0.6986], ["O", 0.6969, 0.8205, 0.6515], ["O", 0.9517, 0.0538, 0.8963], ["O", 0.8539, 0.6048, 0.8203], ["Sc", 0.6321, 0.5586, 0.8782], ["O", 0.3584, 0.8543, 0.7033], ["Ti", 0.6886, 0.6718, 0.9412], ["O", 0.6992, 0.7435, 0.7482], ["Sc", 0.277, 0.0835, 0.8298], ["O", 0.4729, 0.5351, 0.7842], ["O", 0.0129, 0.5348, 0.9597], ["O", 0.1318, 0.3491, 0.9623], ["Sc", 0.8743, 0.4538, 0.8423], ["O", 0.3267, 0.2493, 0.7538], ["Sc", 0.0128, 0.8067, 0.8157], ["Ti", 0.8083, 0.4626, 0.6695], ["O", 0.5362, 0.0047, 0.9588], ["O", 0.6472, 0.1254, 0.8553], ["O", 0.6715, 0.3122, 0.6497], ["Sc", 0.3332, 0.3324, 0.8667], ["O", 0.7225, 0.4908, 0.7002], ["O", 0.0778, 0.2564, 0.7668], ["O", 0.947, 0.1449, 0.828], ["O", 0.8626, 0.7077, 0.9611], ["Sc", 0.831, 0.103, 0.8677], ["Ti", 0.9976, 0.3263, 0.6791], ["Sc", 0.5165, 0.904, 0.8491], ["O", 0.0987, 0.018, 0.8031], ["Sc", 0.1385, 0.173, 0.7335], ["O", 0.3263, 0.5051, 0.7358], ["Ti", 0.6529, 0.1412, 0.6764], ["Ti", 0.7971, 0.5034, 0.7853], ["O", 0.8278, 0.6282, 0.6513], ["Ti", 0.0418, 0.87, 0.6835], ["O", 0.8242, 0.3168, 0.6949], ["O", 0.4851, 0.7968, 0.756], ["O", 0.6575, 0.1561, 0.7554], ["O", 0.4483, 0.1998, 0.8011]]}, "structure_after_r2scan": {"lattice_angstrom": [[9.567, 5.524, 0.0], [-9.567, 5.524, 0.0], [0.0, 0.0, 45.838]], "sites_fractional": [["Ga", 0.997, 0.495, 0.6126], ["Ga", 0.1607, 0.8308, 0.6128], ["Ga", 0.9979, 0.9971, 0.6119], ["Ga", 0.1618, 0.3307, 0.6109], ["Ga", 0.3316, 0.6622, 0.6136], ["Ga", 0.3309, 0.1655, 0.6105], ["Ga", 0.4954, 0.497, 0.6149], ["Ga", 0.6668, 0.8279, 0.6129], ["Ga", 0.4994, 0.9979, 0.6103], ["Ga", 0.6631, 0.328, 0.61], ["Ga", 0.8291, 0.6596, 0.6115], ["Ga", 0.831, 0.1632, 0.6116], ["N", 0.1644, 0.6649, 0.5995], ["N", 0.3294, 0.9958, 0.5983], ["N", 0.1622, 0.1641, 0.5971], ["N", 0.3305, 0.4977, 0.5988], ["N", 0.499, 0.8289, 0.5988], ["N", 0.4986, 0.3334, 0.5982], ["N", 0.6634, 0.6604, 0.5982], ["N", 0.8317, 0.9968, 0.5981], ["N", 0.6646, 0.1624, 0.5971], ["N", 0.8319, 0.4952, 0.5975], ["N", 0.9962, 0.829, 0.5986], ["N", 0.9959, 0.3304, 0.5975], ["Ga", 0.1665, 0.6664, 0.5562], ["Ga", 0.3325, 0.9993, 0.5555], ["Ga", 0.1656, 0.1664, 0.5551], ["Ga", 0.3336, 0.5001, 0.556], ["Ga", 0.5001, 0.8322, 0.5559], ["Ga", 0.5, 0.3346, 0.5556], ["Ga", 0.6659, 0.6655, 0.5559], ["Ga", 0.8331, 0.9995, 0.5557], ["Ga", 0.6668, 0.1662, 0.5549], ["Ga", 0.8337, 0.4997, 0.5553], ["Ga", 0.9995, 0.8329, 0.5556], ["Ga", 0.9994, 0.3331, 0.5553], ["N", 0.0, 0.5, 0.5415], ["N", 0.1667, 0.8333, 0.5415], ["N", 0.0, 0.0, 0.5415], ["N", 0.1667, 0.3333, 0.5415], ["N", 0.3333, 0.6667, 0.5415], ["N", 0.3333, 0.1667, 0.5415], ["N", 0.5, 0.5, 0.5415], ["N", 0.6667, 0.8333, 0.5415], ["N", 0.5, 0.0, 0.5415], ["N", 0.6667, 0.3333, 0.5415], ["N", 0.8333, 0.6667, 0.5415], ["N", 0.8333, 0.1667, 0.5415], ["Ga", 0.0, 0.5, 0.4988], ["Ga", 0.1667, 0.8333, 0.4988], ["Ga", 0.0, 0.0, 0.4988], ["Ga", 0.1667, 0.3333, 0.4988], ["Ga", 0.3333, 0.6667, 0.4988], ["Ga", 0.3333, 0.1667, 0.4988], ["Ga", 0.5, 0.5, 0.4988], ["Ga", 0.6667, 0.8333, 0.4988], ["Ga", 0.5, 0.0, 0.4988], ["Ga", 0.6667, 0.3333, 0.4988], ["Ga", 0.8333, 0.6667, 0.4988], ["Ga", 0.8333, 0.1667, 0.4988], ["N", 0.1667, 0.6667, 0.4848], ["N", 0.3333, 1.0, 0.4848], ["N", 0.1667, 0.1667, 0.4848], ["N", 0.3333, 0.5, 0.4848], ["N", 0.5, 0.8333, 0.4848], ["N", 0.5, 0.3333, 0.4848], ["N", 0.6667, 0.6667, 0.4848], ["N", 0.8333, 1.0, 0.4848], ["N", 0.6667, 0.1667, 0.4848], ["N", 0.8333, 0.5, 0.4848], ["N", 0.0, 0.8333, 0.4848], ["N", 1.0, 0.3333, 0.4848], ["Ga", 0.1667, 0.6667, 0.4421], ["Ga", 0.3333, 1.0, 0.4421], ["Ga", 0.1667, 0.1667, 0.4421], ["Ga", 0.3333, 0.5, 0.4421], ["Ga", 0.5, 0.8333, 0.4421], ["Ga", 0.5, 0.3333, 0.4421], ["Ga", 0.6667, 0.6667, 0.4421], ["Ga", 0.8333, 1.0, 0.4421], ["Ga", 0.6667, 0.1667, 0.4421], ["Ga", 0.8333, 0.5, 0.4421], ["Ga", 0.0, 0.8333, 0.4421], ["Ga", 1.0, 0.3333, 0.4421], ["N", 0.0, 0.5, 0.4282], ["N", 0.1667, 0.8333, 0.4282], ["N", 0.0, 0.0, 0.4282], ["N", 0.1667, 0.3333, 0.4282], ["N", 0.3333, 0.6667, 0.4282], ["N", 0.3333, 0.1667, 0.4282], ["N", 0.5, 0.5, 0.4282], ["N", 0.6667, 0.8333, 0.4282], ["N", 0.5, 0.0, 0.4282], ["N", 0.6667, 0.3333, 0.4282], ["N", 0.8333, 0.6667, 0.4282], ["N", 0.8333, 0.1667, 0.4282], ["Ga", 0.0, 0.5, 0.3855], ["Ga", 0.1667, 0.8333, 0.3855], ["Ga", 0.0, 0.0, 0.3855], ["Ga", 0.1667, 0.3333, 0.3855], ["Ga", 0.3333, 0.6667, 0.3855], ["Ga", 0.3333, 0.1667, 0.3855], ["Ga", 0.5, 0.5, 0.3855], ["Ga", 0.6667, 0.8333, 0.3855], ["Ga", 0.5, 0.0, 0.3855], ["Ga", 0.6667, 0.3333, 0.3855], ["Ga", 0.8333, 0.6667, 0.3855], ["Ga", 0.8333, 0.1667, 0.3855], ["N", 0.1667, 0.6667, 0.3715], ["N", 0.3333, 1.0, 0.3715], ["N", 0.1667, 0.1667, 0.3715], ["N", 0.3333, 0.5, 0.3715], ["N", 0.5, 0.8333, 0.3715], ["N", 0.5, 0.3333, 0.3715], ["N", 0.6667, 0.6667, 0.3715], ["N", 0.8333, 1.0, 0.3715], ["N", 0.6667, 0.1667, 0.3715], ["N", 0.8333, 0.5, 0.3715], ["N", 0.0, 0.8333, 0.3715], ["N", 1.0, 0.3333, 0.3715], ["H", 0.3333, 1.0, 0.3492], ["H", 0.1667, 0.1667, 0.3492], ["H", 0.3333, 0.5, 0.3492], ["H", 0.5, 0.8333, 0.3492], ["H", 0.6667, 0.6667, 0.3492], ["H", 0.6667, 0.1667, 0.3492], ["H", 0.8333, 0.5, 0.3492], ["H", 0.0, 0.8333, 0.3492], ["H", 1.0, 0.3333, 0.3492], ["Ga", 0.999, 0.5019, 0.0001], ["Ga", 0.1706, 0.8371, 0.0072], ["Ga", 0.0033, 0.0094, 0.9977], ["Ga", 0.167, 0.3358, 0.0007], ["Ga", 0.3369, 0.6665, 0.9983], ["Ga", 0.3359, 0.174, 0.9978], ["Ga", 0.5078, 0.5029, 0.0001], ["Ga", 0.6711, 0.8372, 0.9977], ["Ga", 0.5065, 0.0019, 0.9991], ["Ga", 0.669, 0.334, 0.0004], ["Ga", 0.8392, 0.6733, 0.0008], ["Ga", 0.8377, 0.1729, 0.0013], ["N", 0.1705, 0.6689, 0.014], ["N", 0.3394, 0.0052, 0.0126], ["N", 0.1703, 0.1708, 0.014], ["N", 0.3393, 0.5023, 0.0132], ["N", 0.5017, 0.8329, 0.0126], ["N", 0.5039, 0.3361, 0.0143], ["N", 0.6719, 0.6724, 0.0141], ["N", 0.834, 0.0025, 0.0136], ["N", 0.6679, 0.1676, 0.0149], ["N", 0.8351, 0.5042, 0.0139], ["N", 0.0056, 0.8423, 0.0141], ["N", 0.0019, 0.3397, 0.0155], ["Ga", 0.1673, 0.665, 0.0571], ["Ga", 0.3367, 0.0034, 0.0566], ["Ga", 0.1671, 0.1671, 0.056], ["Ga", 0.3343, 0.5, 0.056], ["Ga", 0.5007, 0.8331, 0.0556], ["Ga", 0.5005, 0.3339, 0.0563], ["Ga", 0.6668, 0.6676, 0.0563], ["Ga", 0.833, 0.9998, 0.0559], ["Ga", 0.6671, 0.1669, 0.0567], ["Ga", 0.8331, 0.5, 0.0565], ["Ga", 0.999, 0.8351, 0.0571], ["Ga", 0.0, 0.3338, 0.0571], ["N", 0.0, 0.5, 0.0706], ["N", 0.1667, 0.8333, 0.0706], ["N", 0.0, 0.0, 0.0706], ["N", 0.1667, 0.3333, 0.0706], ["N", 0.3333, 0.6667, 0.0706], ["N", 0.3333, 0.1667, 0.0706], ["N", 0.5, 0.5, 0.0706], ["N", 0.6667, 0.8333, 0.0706], ["N", 0.5, 0.0, 0.0706], ["N", 0.6667, 0.3333, 0.0706], ["N", 0.8333, 0.6667, 0.0706], ["N", 0.8333, 0.1667, 0.0706], ["Ga", 0.0, 0.5, 0.1133], ["Ga", 0.1667, 0.8333, 0.1133], ["Ga", 0.0, 0.0, 0.1133], ["Ga", 0.1667, 0.3333, 0.1133], ["Ga", 0.3333, 0.6667, 0.1133], ["Ga", 0.3333, 0.1667, 0.1133], ["Ga", 0.5, 0.5, 0.1133], ["Ga", 0.6667, 0.8333, 0.1133], ["Ga", 0.5, 0.0, 0.1133], ["Ga", 0.6667, 0.3333, 0.1133], ["Ga", 0.8333, 0.6667, 0.1133], ["Ga", 0.8333, 0.1667, 0.1133], ["N", 0.1667, 0.6667, 0.1273], ["N", 0.3333, 1.0, 0.1273], ["N", 0.1667, 0.1667, 0.1273], ["N", 0.3333, 0.5, 0.1273], ["N", 0.5, 0.8333, 0.1273], ["N", 0.5, 0.3333, 0.1273], ["N", 0.6667, 0.6667, 0.1273], ["N", 0.8333, 1.0, 0.1273], ["N", 0.6667, 0.1667, 0.1273], ["N", 0.8333, 0.5, 0.1273], ["N", 0.0, 0.8333, 0.1273], ["N", 1.0, 0.3333, 0.1273], ["Ga", 0.1667, 0.6667, 0.17], ["Ga", 0.3333, 1.0, 0.17], ["Ga", 0.1667, 0.1667, 0.17], ["Ga", 0.3333, 0.5, 0.17], ["Ga", 0.5, 0.8333, 0.17], ["Ga", 0.5, 0.3333, 0.17], ["Ga", 0.6667, 0.6667, 0.17], ["Ga", 0.8333, 1.0, 0.17], ["Ga", 0.6667, 0.1667, 0.17], ["Ga", 0.8333, 0.5, 0.17], ["Ga", 0.0, 0.8333, 0.17], ["Ga", 1.0, 0.3333, 0.17], ["N", 0.0, 0.5, 0.1839], ["N", 0.1667, 0.8333, 0.1839], ["N", 0.0, 0.0, 0.1839], ["N", 0.1667, 0.3333, 0.1839], ["N", 0.3333, 0.6667, 0.1839], ["N", 0.3333, 0.1667, 0.1839], ["N", 0.5, 0.5, 0.1839], ["N", 0.6667, 0.8333, 0.1839], ["N", 0.5, 0.0, 0.1839], ["N", 0.6667, 0.3333, 0.1839], ["N", 0.8333, 0.6667, 0.1839], ["N", 0.8333, 0.1667, 0.1839], ["Ga", 0.0, 0.5, 0.2266], ["Ga", 0.1667, 0.8333, 0.2266], ["Ga", 0.0, 0.0, 0.2266], ["Ga", 0.1667, 0.3333, 0.2266], ["Ga", 0.3333, 0.6667, 0.2266], ["Ga", 0.3333, 0.1667, 0.2266], ["Ga", 0.5, 0.5, 0.2266], ["Ga", 0.6667, 0.8333, 0.2266], ["Ga", 0.5, 0.0, 0.2266], ["Ga", 0.6667, 0.3333, 0.2266], ["Ga", 0.8333, 0.6667, 0.2266], ["Ga", 0.8333, 0.1667, 0.2266], ["N", 0.1667, 0.6667, 0.2406], ["N", 0.3333, 1.0, 0.2406], ["N", 0.1667, 0.1667, 0.2406], ["N", 0.3333, 0.5, 0.2406], ["N", 0.5, 0.8333, 0.2406], ["N", 0.5, 0.3333, 0.2406], ["N", 0.6667, 0.6667, 0.2406], ["N", 0.8333, 1.0, 0.2406], ["N", 0.6667, 0.1667, 0.2406], ["N", 0.8333, 0.5, 0.2406], ["N", 0.0, 0.8333, 0.2406], ["N", 1.0, 0.3333, 0.2406], ["H", 0.3333, 1.0, 0.2629], ["H", 0.1667, 0.1667, 0.2629], ["H", 0.3333, 0.5, 0.2629], ["H", 0.5, 0.8333, 0.2629], ["H", 0.6667, 0.6667, 0.2629], ["H", 0.6667, 0.1667, 0.2629], ["H", 0.8333, 0.5, 0.2629], ["H", 0.0, 0.8333, 0.2629], ["H", 1.0, 0.3333, 0.2629], ["O", 0.1192, 0.6013, 0.9089], ["Ti", 0.061, 0.6945, 0.7531], ["Ti", 0.5102, 0.0945, 0.7839], ["Ti", 0.3676, 0.5415, 0.8199], ["Ti", 0.5077, 0.6516, 0.7479], ["O", 0.9971, 0.1694, 0.6959], ["O", 0.2345, 0.542, 0.7931], ["O", 0.4939, 0.5072, 0.8446], ["O", 0.7692, 0.5863, 0.9134], ["O", 0.0816, 0.5975, 0.8551], ["O", 0.8221, 0.1524, 0.6519], ["Sc", 0.5238, 0.9711, 0.7306], ["O", 0.3535, 0.1972, 0.9591], ["O", 0.1826, 0.8866, 0.8463], ["Ti", 0.0852, 0.1778, 0.8029], ["Sc", 0.7046, 0.3303, 0.7312], ["Sc", 0.1986, 0.7754, 0.8796], ["O", 0.9753, 0.9919, 0.7476], ["O", 0.6736, 0.0113, 0.6975], ["Ti", 0.0379, 0.9583, 0.8795], ["O", 0.6292, 0.4086, 0.7652], ["O", 0.18, 0.1233, 0.8633], ["O", 0.1429, 0.3241, 0.6513], ["O", 0.0011, 0.0401, 0.9595], ["O", 0.4341, 0.2049, 0.8576], ["Sc", 0.665, 0.6499, 0.6771], ["O", 0.432, 0.7237, 0.824], ["O", 0.5542, 0.5119, 0.9601], ["O", 0.6703, 0.8137, 0.9575], ["O", 0.8572, 0.8319, 0.6961], ["O", 0.1139, 0.3693, 0.9106], ["Ti", 0.4315, 0.3452, 0.7814], ["O", 0.4948, 0.9988, 0.6513], ["Sc", 0.337, 0.5102, 0.6904], ["O", 0.6757, 0.9059, 0.868], ["O", 0.9757, 0.4695, 0.6528], ["O", 0.1386, 0.7624, 0.7904], ["O", 0.384, 0.9742, 0.7592], ["O", 0.5584, 0.166, 0.705], ["O", 0.2802, 0.3005, 0.8134], ["Sc", 0.9794, 0.1663, 0.9351], ["O", 0.5747, 0.2036, 0.9119], ["Ti", 0.1835, 0.1851, 0.6703], ["Sc", 0.3242, 0.7656, 0.7871], ["Sc", 0.5098, 0.3243, 0.9365], ["O", 0.9108, 0.7233, 0.7712], ["O", 0.9222, 0.8532, 0.8526], ["O", 0.8398, 0.1966, 0.9616], ["O", 0.9195, 0.5022, 0.7534], ["Ti", 0.5947, 0.2341, 0.8723], ["O", 0.928, 0.3286, 0.8675], ["O", 0.4521, 0.9592, 0.8114], ["Ti", 0.1526, 0.5066, 0.9419], ["Ti", 0.1032, 0.4599, 0.8769], ["O", 0.4927, 0.5184, 0.6544], ["O", 0.4726, 0.4007, 0.8986], ["O", 0.53, 0.6503, 0.7053], ["Sc", 0.8275, 0.9908, 0.677], ["O", 0.0707, 0.8269, 0.9036], ["O", 0.2766, 0.3068, 0.6986], ["O", 0.6177, 0.697, 0.9063], ["O", 0.4129, 0.8441, 0.8856], ["Sc", 0.9571, 0.6509, 0.9288], ["Ti", 0.334, 0.838, 0.6671], ["Sc", 0.1488, 0.4666, 0.7538], ["Ti", 0.8797, 0.8153, 0.7397], ["O", 0.7134, 0.4201, 0.866], ["O", 0.0097, 0.9994, 0.6526], ["O", 0.3279, 0.6763, 0.6544], ["O", 0.2408, 0.4546, 0.8548], ["O", 0.6677, 0.3146, 0.9606], ["O", 0.1633, 0.8367, 0.6551], ["O", 0.3111, 0.6408, 0.9585], ["Ti", 0.6726, 0.1568, 0.9412], ["O", 0.7394, 0.0807, 0.9127], ["O", 0.3143, 0.1804, 0.6492], ["O", 0.0287, 0.7733, 0.7181], ["O", 0.1196, 0.4512, 0.703], ["O", 0.2053, 0.6705, 0.7471], ["O", 0.8085, 0.3716, 0.8033], ["Sc", 0.5939, 0.8671, 0.9083], ["O", 0.1527, 0.0358, 0.6991], ["O", 0.6969, 0.8229, 0.6519], ["O", 0.9558, 0.0536, 0.8959], ["O", 0.8498, 0.6059, 0.8207], ["Sc", 0.6358, 0.5582, 0.8776], ["O", 0.3587, 0.8515, 0.7032], ["Ti", 0.689, 0.6694, 0.941], ["O", 0.6996, 0.7385, 0.7485], ["Sc", 0.2796, 0.0794, 0.83], ["O", 0.4745, 0.5365, 0.784], ["O", 0.0125, 0.5338, 0.96], ["O", 0.1312, 0.3486, 0.9624], ["Sc", 0.8799, 0.4584, 0.8419], ["O", 0.3233, 0.2484, 0.7538], ["Sc", 0.0081, 0.8087, 0.8162], ["Ti", 0.8088, 0.464, 0.67], ["O", 0.5377, 0.0066, 0.9591], ["O", 0.6531, 0.1261, 0.8545], ["O", 0.6713, 0.3128, 0.6504], ["Sc", 0.3361, 0.3326, 0.8657], ["O", 0.7265, 0.4915, 0.7011], ["O", 0.0798, 0.2605, 0.7664], ["O", 0.9566, 0.1496, 0.8283], ["O", 0.8625, 0.7043, 0.9611], ["Sc", 0.8375, 0.1052, 0.8669], ["Ti", 0.998, 0.3283, 0.6793], ["Sc", 0.5195, 0.9054, 0.848], ["O", 0.1037, 0.0209, 0.8037], ["Sc", 0.1355, 0.1742, 0.7332], ["O", 0.3272, 0.5087, 0.7359], ["Ti", 0.6532, 0.1428, 0.6766], ["Ti", 0.801, 0.5086, 0.7852], ["O", 0.8266, 0.6286, 0.6517], ["Ti", 0.0426, 0.872, 0.6838], ["O", 0.8248, 0.3165, 0.6955], ["O", 0.4895, 0.8008, 0.7568], ["O", 0.6528, 0.1512, 0.7565], ["O", 0.4462, 0.2013, 0.8005]]}, "definitions": "The barrier for holes is the channel's valence edge less the insulator's, and that for electrons is the insulator's conduction edge less the channel's. By our own rule, the glass's valence edge passes over one filled level for every 20 anions, which in oxides usually puts it 0.2 to 0.7 eV under the highest, and with nitrogen can put it further. Its conduction edge passes over up to as many empty levels that are spread over fewer than ten atoms.", "run_times": ["r²SCAN and HSE06 on the channel's crystal (4 atoms): 11 s on 16 vCPUs (Intel Xeon).", "melt, quench and vibrations of the glass with PET-MAD, 6 runs (110 atoms): 2,311 to 3,301 s each on 4 vCPUs (AMD EPYC).", "r²SCAN relaxation of the glass in the DFT code, 6 runs (110 atoms): 186 to 826 s each on 16 vCPUs (AMD EPYC, Intel Xeon).", "levels of the glass in the DFT code, once with HSE06 and twice with dielectric-dependent PBE0, 6 runs (110 atoms): 238 to 871 s each on 16 vCPUs (AMD EPYC, Intel Xeon).", "melt and quench of the insulator on the channel with PET-MAD, 10 runs (287 atoms): 750 to 1,687 s each on 16 vCPUs (AMD EPYC, Intel Xeon).", "r²SCAN relaxation of the stack in the DFT code, 10 runs (377 atoms): 358 to 1,179 s each on 16 vCPUs (AMD EPYC, Intel Xeon)."]}